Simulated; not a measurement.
{"formula": "AgGaS2", "space_group": "I-42d", "property": "relaxed structure and ground state", "method": {"name": "r²SCAN+D3", "program": "dft", "in_general": "The crystal is relaxed with density functional theory in a plane-wave PAW code, using r²SCAN+D3, with spin. That is r²SCAN, a meta-GGA functional, with the D3(BJ) correction for dispersion forces. DFT starts from a learned potential's guess (PET-MAD or PET-OMat) where that lies near the starting structure, and from the starting structure too where the guess goes far. A few collinear magnetic orders are tried wherever a moment survives, and the relaxation keeps the starting symmetry unless such an order lowers it. All this is at 0 K, for perfectly ordered crystals, without zero-point energy, spin–orbit coupling or a Hubbard U. D3 adds an attraction between pairs of atoms, whose strength goes by their elements and their numbers of neighbours. It is used with Becke–Johnson damping and without its three-body term. D4 has one, but its pair terms differ too, since they depend on charges and have other fitted numbers. In the binding between layers, chains or molecules, that difference outweighed the triples in about half of 38 crystals that we compared. For some elements the pairs' strength can change abruptly with the number of neighbours, which put steps of up to 75 meV per atom in the energies of their measured crystals as we scaled the cells. Such steps turned up with Cr, Mn, Fe, Co, Ni, Ge, Mo, Tc, Ru, Pd, In, Sn, W, Re, Tl and Pb, though seldom with some of them."}, "structure": {"cell": {"a": 5.731, "c": 10.308}, "sites": [["Ag", "4a", 0, 0, 0], ["Ga", "4b", 0, 0, 0.5], ["S", "8d", 0.2885, 0.25, 0.125]], "relaxed_in": "r²SCAN+D3", "starting_structure": "a measured one from the Crystallography Open Database", "before_relaxation": {"space_group": "I-42d", "cell": {"a": 5.743, "c": 10.26}, "sites": [["Ag", "4a", 0, 0, 0], ["Ga", "4b", 0, 0, 0.5], ["S", "8d", 0.28, 0.25, 0.125]]}}, "values": {"volume_Å3_per_atom": 21.16, "density_g_per_cm3": 4.74, "formation_energy_eV_per_atom": -0.628, "band_gap_eV": 1.62, "least_direct_gap_eV": 1.62, "magnetic_order": "none"}, "measured": ["Measured at an unlisted temperature: a = 5.743 Å and c = 10.260 Å (Hahn et al., Zeitschrift für anorganische und allgemeine Chemie, 1953; COD 1509348). The relaxed volume is 0.1% larger. In the measured cell, the relaxed fractional coordinates put every atom within 0.05 Å of its measured place."], "notes_on_the_results": {"notes": ["Relaxed AgGaS₂: space group I-42d, 8 atoms in the primitive cell, 21.16 Å³ per atom, 4.74 g/cm³", "Neighbours: Ag has 4 S at 2.54 Å [AgS₄ tetrahedron, angles 105 to 119°]. Ga has 4 S at 2.28 Å [GaS₄ tetrahedron]. S has 2 Ga at 2.28 Å (116° apart) and 2 Ag at 2.54 Å. The shortest Ag–Ag distance is 3.85 Å, Ag–Ga 3.85 Å and Ga–Ga 3.85 Å.", "Formation energy: −0.628 eV per atom, from fcc Ag (space group Fm-3m), α-Ga (space group Cmce) and orthorhombic S₈ (space group Fddd).", "Magnetism: no moments survive from a start with parallel spins.", "Band gap (r²SCAN+D3): 1.62 eV, direct, at Γ."]}, "run_times": {"this_calculation": ["r²SCAN+D3 single point, 2 runs (8 atoms): 29 s (245 k-points) and 54 s (75 k-points, spin-polarised) on 4 vCPUs (Intel Xeon).", "r²SCAN+D3 relaxation (8 atoms, 75 k-points, 5 steps): 55 s on 4 vCPUs (Intel Xeon).", "r²SCAN+D3 single point with band energies, 2 runs (8 atoms, 75 k-points): 8 s (bands at 3 k-points) and 12 s (bands at 38 k-points) on 4 vCPUs (Intel Xeon).", "s-dftd3, D3 dispersion energies at several volumes (8 atoms): 1 s on 4 vCPUs (AMD EPYC).", "Together these used 11 vCPU-minutes."]}}